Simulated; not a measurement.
{"formula": "Y2VIr4Si3", "space_group": "P-4m2", "property": "magnetic moments under pressure", "method": {"name": "r²SCAN, from cells of slightly less and more volume with the shape and atoms relaxed, at 0 K", "program": "dft", "known_error": "In our tests of r²SCAN on three strongly magnetic metals, the net moment's fall with pressure was within 12% of the measured one in two of them, but three times too small in YFe₂, and in 29 crystals whose d ln m/d ln V was 1 or more, another meta-GGA found no magnetic order in half, and typically differed by a factor of two in the rest."}, "notes": ["The values leave out spin–orbit coupling.", "The remaining notes are on the crystal's structure and ground state.", "r²SCAN can give a metal moments that are too large, or that the real one lacks, and can choose the wrong order."], "caution": "The crystal's structure or ground state is in some doubt; see the notes after the results.", "values": {"log_moment_slope_with_log_volume": 3.98, "hydrostatic_bulk_modulus_GPa": 189}, "structure": {"cell": {"a": 4.07, "c": 10.118}, "sites": [["Y", "2g", 0, 0.5, 0.2532], ["V", "1a", 0, 0, 0], ["Ir", "1c", 0.5, 0.5, 0.5], ["Ir", "1d", 0, 0, 0.5], ["Ir", "2g", 0, 0.5, 0.8637], ["Si", "1b", 0.5, 0.5, 0], ["Si", "2g", 0, 0.5, 0.628]], "relaxed_in": "r²SCAN", "starting_structure": "a calculated one from the Alexandria database"}, "ground_state": {"method": "r²SCAN", "program": "dft", "energy_above_hull_meV_per_atom": 0, "magnetic_order": "ferromagnetic", "kind_of_order_is_decided_in_this_method": false}, "notes_on_the_results": {"notes": ["With 2% less and more volume (steps of 0.02 in ln V), and the shape and atoms relaxed, in the same magnetic order, the pressure changes by +3.96 and −3.62 GPa, which is a bulk modulus of 189 GPa. Each 1% of volume changes a by 0.33% and c by 0.35%.", "The integral of the spin density's size, which is 0.16 μB per atom, changes by −8.14% when squeezed and by +7.78% when stretched, so d ln m/d ln V is 3.98. The net moment changes by −0.098 and +0.095 μB per formula unit.", "The remaining notes are on the crystal's structure and ground state.", "The magnetic order is undecided, since the lowest states are too close to rank with confidence."]}, "run_times": {"this_property": ["r²SCAN relaxation in a fixed cell, 5 runs (10 atoms, 576 k-points, spin-polarised): from 18 s (1 step) to 46 s (3 steps) on 16 vCPUs (AMD EPYC), summing to 2.7 min."]}}